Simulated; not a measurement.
{"title": "HCl breaking its H–Cl bond, on bare TiC(100)", "sort": "an etchant's dissociation", "process": "chemical etching, by neutral molecules or atoms in a vacuum, with no ions, light or solvent", "equation": "the surface + HCl(g) → Cl (on 1 Ti) + H (on 1 C)", "notation": "A star marks an atom that is bound to the rest of the solid, a dot a dangling bond, and (g) one molecule or atom in the gas.", "surface": "bare TiC(100).", "molecules": ["HCl, hydrogen chloride"], "series": [{"series": "A molecule breaks one of its bonds on a bare surface (the surface: bare TiC(100))", "what_changes": "the etchant", "here": "HCl"}, {"series": "A molecule breaks one of its bonds on a bare surface (the etchant: HCl)", "what_changes": "the surface and its site", "here": "bare TiC(100)"}], "method": {"slab": "The slab was cut from the bulk crystal, with 4 atomic layers. The lowest 2 are held at the bulk's places. For this record DFT relaxed all but the 52 held atoms of the slab's 104 (Ti₅₂C₅₂), in a periodic cell of 11.02 by 11.02 Å at 90° (1.21 nm²) that is 22.5 Å high.", "dft": "Plane-wave PAW DFT, with a cutoff of 510 eV (around which the plane waves fade out), a 3×3 mesh of k-points centred on Γ, Gaussian smearing of 0.2 eV and a dipole correction. Each gas is one molecule in a box, at the same cutoff. Structures were converged on r²SCAN+rVV10's own forces, to 0.03 eV/Å unless a doubt says otherwise, by our optimiser, in which a learned potential only chooses the next point. Each energy is then a single point with a search for lower electronic states, magnetic ones included. The values in rev-vdW-DF2 and RPBE are such single points on r²SCAN+rVV10's structures, and not those methods' own minima or saddles. RPBE has no dispersion term, so can put a state that dispersion binds, as it does a large adsorbed molecule, far too high.", "search": "Paths were searched with the potential PET-MAD (PET-MAD-S 1.6, learned from r²SCAN without spin), with D3(BJ) added. From 2 choices of reacting atoms it relaxed 80 poses with the bonds half made, tried to climb from 1 of them to saddles, and drove the bonds from 10 other starts, and found 10 paths, repeats included. The choices were of these sorts: with Cl drawn to Ti and H to C; with Cl drawn to Ti and H to Ti. One of the lowest paths was then tried in DFT. A lower path, or another reaction altogether, may exist. Any barrier between the gas and the path's start wasn't searched for in DFT. Beside those counts, a second search from 21 new starts, with another learned potential, offered DFT one further path. The lowest product was sought from poses of the whole gas, and then by 399 relaxations in another learned potential, with the fragments set down at random sites or as in like cases' products. DFT relaxed 2 of the forms that those searches gave. The times that are listed leave out those searches' runs on the potentials.", "zero_point_terms": "They are harmonic, from the vibrations of 12 atoms at and around the reacting bonds, with all the others held."}, "known_errors": ["This sort of step hasn't been checked against measurements. Where 17 saddles from the same search were set against experiments, mostly for small molecules on silicon and metals, r²SCAN+rVV10's energy from the gas was off by 0.38 eV on average (70% of their mean size), and too low in 16. In a related check of 14 measured bonds of H, O, Cl and I atoms to metals, r²SCAN+rVV10 overbound by a mean 12% (28% in the four with a halogen), where RPBE erred by 5%.", "In a random 44 steps with a whole barrier, a harder search from another seed moved that by a mean 0.04 eV (3%), and lowered no highest saddle by over 0.05 eV, but in two it found only a barrier 0.3 or 0.5 eV (5 or 48%) higher. Of eight with a partial or stray path, it lowered one by 1.05 eV (75% of those barriers' mean). Of 11 with no barrier, it gave a saddle in one. ", "Energies are electronic ones, extrapolated to no smearing, with no zero-point, thermal or entropy terms and no spin–orbit coupling. They hold for this slab and coverage, and the slab's size wasn't varied for this case."], "reacting_bonds": {"mechanism_searched": "One H–Cl bond parts. The halves were drawn towards open atoms of the surface, but are free to end anywhere, or to part further.", "site_and_mechanism": "with Cl drawn to Ti and H to C", "bonds_to_break": ["Cl105–H106"], "pairs_that_the_search_drew_together": ["Ti79–Cl105", "C92–H106"]}, "outcome": "No barrier was found along this path. DFT followed it downhill to the reacted state. It starts 0.19 eV below the reactants apart, with the gas's nearest atom 3.1 Å from one of the surface's.", "values": [{"quantity": "barrier from the path's start to its end", "definition": "No saddle was found, in r²SCAN+rVV10. The other methods didn't test that.", "eV": {"r²SCAN+rVV10": 0.0}}, {"quantity": "reaction energy", "definition": "The energy of the path's end less that of the reactants apart. It's negative where the step releases energy. The product is the minimum in which this path ends, and may not be the lowest.", "eV": {"r²SCAN+rVV10": -1.28, "rev-vdW-DF2": -1.11, "RPBE": -0.65}, "agreement": "The slab's 2 methods with dispersion agree on the sign, and span 0.17 eV, or 13% of r²SCAN+rVV10's value. RPBE, without dispersion, has the same sign as r²SCAN+rVV10.", "zero_point_term_to_add_eV": {"r²SCAN+rVV10": 0.05}}], "notes": ["A separate search over sites and conformers found no product of this equation alone that lies more than 0.05 eV below this path's."], "states": {"about": "All of these are r²SCAN+rVV10's, unless a key names another method. An atom's number is its place in the cell, and a bonded neighbour is any atom within about 1.3 times the sum of the covalent radii, which at a saddle can be a mere contact. Energies count from the surface before the step, with any arriving gas far away. Stiff vibrations are the harmonic ones above 1300 cm⁻¹, of the atoms around the reacting bonds alone. Where a molecule has no bound empty level, its LUMO is a state of its box. A d band's centre is taken from 10 eV below the Fermi level to 5 eV above. The dipole is the whole cell's, and is positive where its positive end is on top.", "in_order": [{"state": "the surface before the step", "is": "a minimum", "bonded_neighbours_Å": {"Ti79": "C66 2.08, C92 2.16, C102 2.16, C104 2.16, C101 2.16", "C92": "Ti79 2.16, Ti84 2.16, Ti83 2.16, Ti80 2.16, Ti58 2.20"}, "bader_charges_e": {"Ti79": 1.78, "C92": -1.74}, "work_function_eV": 4.5, "d_band_centres_from_the_fermi_level_eV": {"Ti79": 1.31}, "dipole_e_Å": -0.26}, {"state": "the arriving gas", "is": "a molecule of HCl", "lengths_Å": {"Cl105–H106": 1.28}, "stiff_vibrations_per_cm": [2972], "bonded_neighbours_Å": {"Cl105": "H106 1.28", "H106": "Cl105 1.28"}, "bader_charges_e": {"Cl105": -0.29, "H106": 0.29}, "homo_lumo_gap_eV": {"r²SCAN+rVV10": 7.77}}, {"state": "the path's start", "is": "no minimum, but the point from which DFT's free relaxation began, as the potential's search placed it", "energy_eV": -0.19, "lengths_Å": {"Cl105–H106": 1.28, "Ti79–Cl105": 4.06, "C92–H106": 3.07}}, {"state": "the path's end", "is": "a minimum", "energy_eV": -1.28, "lengths_Å": {"Cl105–H106": 2.54, "Ti79–Cl105": 2.35, "C92–H106": 1.12}, "stiff_vibrations_per_cm": [2863], "bonded_neighbours_Å": {"Ti79": "C101 2.14, C104 2.20, C102 2.20, C92 2.24, C66 2.31, Cl105 2.35", "C92": "H106 1.12, Ti84 2.19, Ti58 2.19, Ti80 2.21, Ti83 2.21, Ti79 2.24", "Cl105": "Ti79 2.35", "H106": "C92 1.12"}, "bader_charges_e": {"Ti79": 1.86, "C92": -1.51, "Cl105": -0.68, "H106": 0.06, "sum over the atoms from the gas": -0.62}, "work_function_eV": 5.12, "dipole_e_Å": -0.67}]}, "structures": {"about": "Positions in Å of the reacting groups and the atoms that hold them, with the vacuum along +z. The minima and saddles are r²SCAN+rVV10's. The slab is periodic in its plane, so two bonded atoms may be printed a cell apart.", "the path's start": "Ti58 11.44 8.90 10.30; C66 9.32 8.47 10.32; Ti79 9.32 8.47 12.41; Ti80 11.02 11.02 12.40; Ti83 11.86 6.78 12.40; Ti84 13.56 9.32 12.40; C92 11.44 8.90 12.52; C101 7.20 8.05 12.50; C102 8.90 10.59 12.50; C104 9.74 6.35 12.50; Cl105 10.00 8.78 16.40; H106 10.94 8.95 15.55", "the path's end": "Ti58 11.42 8.89 10.33; C66 9.33 8.47 10.32; Ti79 9.27 8.46 12.63; Ti80 11.01 11.06 12.39; Ti83 11.87 6.73 12.39; Ti84 13.60 9.33 12.38; C92 11.46 8.90 12.52; C101 7.18 8.04 12.49; C102 8.88 10.62 12.48; C104 9.74 6.32 12.48; Cl105 9.40 8.47 14.98; H106 11.51 8.92 13.63"}, "run_times": ["search for the step's paths with the learned potential PET-MAD and D3(BJ) (106 atoms): 405 s on 16 vCPUs (AMD EPYC).", "starts for a second search with the learned potential PET-MAD and D3(BJ) (106 atoms): 303 s on 8 vCPUs (AMD EPYC).", "searches for saddles and their ends with a learned potential, and not DFT (106 atoms): 13 s on one shared H100.", "single points on a second search's paths with the learned potential PET-MAD and D3(BJ) (106 atoms): 26 s on 4 vCPUs (AMD EPYC).", "r²SCAN+rVV10 relaxation, with the learned potential PET-MAD choosing the steps, 3 runs (104 to 106 atoms): 231 to 300 s each on 16 vCPUs (AMD EPYC 9755, Intel Xeon 6975P-C).", "r²SCAN+rVV10 single point, with a search for lower electronic states, 5 runs (104 to 106 atoms): 338 to 1,059 s each on 16 vCPUs (AMD EPYC, AMD EPYC 9755, Intel Xeon, Intel Xeon 6975P-C).", "r²SCAN+rVV10 relaxation of a molecule in the DFT code, with the learned potential PET-MAD choosing the steps (2 atoms): 11 s on 8 vCPUs (AMD EPYC).", "r²SCAN+rVV10 single point of a molecule in the DFT code, with a search for lower electronic states (2 atoms): 14 s on 8 vCPUs (AMD EPYC).", "r²SCAN+rVV10 search for saddles and their ends in the DFT code, with the learned potential PET-MAD choosing the steps (106 atoms): 438 s on 16 vCPUs (AMD EPYC).", "rev-vdW-DF2 single point of a molecule in the DFT code, with a search for lower electronic states (2 atoms): 8 s on 8 vCPUs (AMD EPYC).", "RPBE single point of a molecule in the DFT code, with a search for lower electronic states (2 atoms): 5 s on 8 vCPUs (AMD EPYC).", "rev-vdW-DF2 single point, with a search for lower electronic states, 2 runs (104 to 106 atoms): 416 to 451 s each on 16 vCPUs (Intel Xeon).", "RPBE single point, with a search for lower electronic states, 2 runs (104 to 106 atoms): 240 to 572 s each on 16 vCPUs (AMD EPYC, AMD EPYC 9755).", "r²SCAN+rVV10 force constants by finite differences in the DFT code, 2 runs (104 to 106 atoms): 2,037 to 2,670 s each on 16 vCPUs (Intel Xeon).", "r²SCAN+rVV10 force constants by finite differences in the DFT code (2 atoms): 21 s on 8 vCPUs (AMD EPYC)."]}